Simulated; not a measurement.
{"formula": "Sn2SeI2", "space_group": "R-3m", "property": "one free layer's structure and bands, and the energy to peel it off the crystal", "method": {"name": "r²SCAN+rVV10, with HSE06 for the gap that is marked so", "program": "dft", "known_error": "In our tests its exfoliation energies lay within the wide scatter of measurements for three crystals and 35% under the one measurement for a fourth, the gaps of 11 monolayers were on average a fifth narrower than tunnelling spectra give on a substrate (which itself narrows them), and the ionisation energies of three dichalcogenides were within 0.15 eV of the usual values on a substrate, so that with the narrow gaps their affinities came out 0.4 to 0.6 eV too large, while wide-gap BN's ionisation energy was 1.5 eV too small. Those tests were all without HSE06."}, "notes": ["The layer's other figures leave out spin–orbit coupling.", "The shortest contact between the crystal's layers is I–I.", "The layer was relaxed with about 14 Å of vacuum between its images, keeping its symmetry, and wasn't tested for distortions or unstable vibrations. Its cell is converged to about 0.3% by its stress, with any steps made between relaxations in fixed cells.", "The space group and the ground state are the bulk crystal's, as are the sizes of the errors in the later notes, though their warnings about the method hold for the layer too.", "The remaining notes are on the crystal's structure and ground state.", "With spin–orbit coupling a gap in r²SCAN+rVV10 is usually too narrow, so it needn't be nearer the real one than the gap without."], "caution": "Some of these results are doubtful; see the notes after them.", "structure": {"free_layer": {"layer_group_in_its_standard_setting": "p-3m1", "cell": {"a": 4.359, "b": 4.359, "gamma": 120.0}, "columns": ["element", "x", "y", "height_Å"], "atoms": [["Sn", 0.6667, 0.3333, -1.673], ["Sn", 0.3333, 0.6667, 1.673], ["Se", 0.0, 0.0, 0.0], ["I", 0.3333, 0.6667, -3.609], ["I", 0.6667, 0.3333, 3.609]], "relaxed_in": "r²SCAN+rVV10"}, "bulk_crystal": {"cell": {"a": 4.359, "c": 31.584}, "sites": [["Sn", "6c", 0, 0, 0.3862], ["Se", "3a", 0, 0, 0], ["I", "6c", 0, 0, 0.2193]], "relaxed_in": "r²SCAN+rVV10", "starting_structure": "a calculated one, made by putting other elements into a structure from the Materials Project or the Crystallography Open Database and relaxing it with the learned potential PET-OMat"}}, "values": {"exfoliation_energy_meV_per_Å2": 13.9, "exfoliation_energy_meV_per_atom": 46, "layer_band_gap_eV": 1.19, "layer_gap_is_direct": true, "layer_valence_top_at": "Γ", "layer_conduction_bottom_at": "Γ", "layer_band_gap_hse06_eV": 1.43, "layer_band_gap_with_spin_orbit_eV": 1.06, "layer_ionisation_energy_eV": 5.39, "layer_electron_affinity_eV": 4.21, "layer_magnetic_order": "none", "layer_thickness_between_outermost_nuclei_Å": 7.22, "layer_strain_when_freed_percent": 0.0, "layer_spacing_in_the_crystal_Å": 10.53, "shortest_contact_between_layers_Å": 4.17}, "ground_state": {"method": "r²SCAN+rVV10", "program": "dft", "energy_above_hull_meV_per_atom": 29, "magnetic_order": "none"}, "notes_on_the_results": {"notes": ["Where the edges lie is less sure than the gap, since other valleys may come close.", "In HSE06, by the DFT code, at the same positions and without spin–orbit coupling, the layer's gap is 1.43 eV, direct or nearly so. The crystal's gap in HSE06 is 1.07 eV.", "In the DFT code's r²SCAN+rVV10, the layer's gap is 1.06 eV with spin–orbit coupling and 1.19 eV without.", "The remaining notes are on the crystal's structure and ground state.", "At its size, the gap in r²SCAN+rVV10 is typically 20 to 40% too narrow, by our tests, and can be under half the real one."]}, "run_times": {"this_property": ["r²SCAN+rVV10 single point, 7 runs (5 atoms): from 5 s to 13 s (both of those: 196 k-points) on 4 vCPUs, summing to 60 s.", "r²SCAN+rVV10 relaxation in a fixed cell, 2 runs (5 atoms, 49 k-points, cell with vacuum): 19 s (3 steps) and 27 s (5 steps) on 4 vCPUs (Intel Xeon).", "r²SCAN+rVV10 single point with band energies, 4 runs (5 atoms, 36 k-points, cell with vacuum): from 13 s (bands at 4 k-points) to 26 s (bands at 32 k-points) on 4 vCPUs (Intel Xeon), summing to 75 s.", "HSE06 single point with band energies, 2 runs (5 atoms): 28 s (100 k-points, bands at 4 k-points) and 36 s (36 k-points, bands at 2 k-points, cell with vacuum) on 16 vCPUs (Intel Xeon).", "r²SCAN+rVV10+SOC single point with band energies (5 atoms, 25 k-points, bands at 8 k-points, cell with vacuum): 29 s on 4 vCPUs (Intel Xeon).", "r²SCAN+rVV10+SOC single point with band energies (5 atoms, 25 k-points, with a search for the band edges over many further k-points, cell with vacuum): 10 s on 16 vCPUs (Intel Xeon).", "Together these used 34 vCPU-minutes."]}}